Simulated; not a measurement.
{"formula": "Rb2CuCrSe4", "space_group": "Fddd", "property": "relaxed structure and formation energy", "method": {"name": "r²SCAN+rVV10", "program": "dft"}, "notes": ["A learned potential took the relaxation's first steps, and DFT finished it. No distortion of lower symmetry was looked for, except any that an order of spins or orbitals brings, so the crystal may be unstable against one.", "The hull is built from a list of measured and predicted phases of these elements, in the same method. Most of those were relaxed by a learned potential and then loosely by DFT, which in a few left the potential's cell as it was.", "In our tests the cohesive energies of 22 transition metals missed by 0.4 eV per atom on average, and a compound carries its elements' errors in proportion.", "The states at the Fermi level are averaged over about 0.1 eV.", "The formation energy is relative to bcc Rb, fcc Cu, antiferromagnetic bcc Cr and trigonal Se.", "Our list of phases has no other structure of this formula, so none was compared.", "Without a U, r²SCAN+rVV10 can turn an insulating sulfide or selenide with moments into a metal, as r²SCAN did GaV₄S₈ in our tests, though most such metals had no gap in HSE06 either.", "r²SCAN+rVV10 can give a metal moments that are too large, or that the real one lacks, and can choose the wrong order."], "caution": "Some of these results are doubtful; see the notes after them.", "values": {"formation_energy_eV_per_atom": -0.86, "energy_above_hull_meV_per_atom": 56, "cohesive_energy_eV_per_atom": 3.4, "band_gap_eV": 0.0, "states_at_fermi_level_per_eV_per_atom": 0.45, "unenhanced_sommerfeld_coefficient_mJ_per_K2_per_mol_of_atoms": 1.05, "density_g_per_cm3": 4.42, "volume_Å3_per_atom": 28.31, "magnetic_order": "ferromagnetic", "kind_of_order_is_decided_in_this_method": false, "net_moment_μB_per_formula_unit": 1.0, "dimensions_of_bonding": 3, "is_polar": false, "nearest_neighbours_Å": {"Cr–Se": 2.28, "Cu–Se": 2.39, "Rb–Se": 3.45}, "neighbours": {"Rb": "8 Se at 3.45 to 3.62 Å", "Cu": "4 Se at 2.39 Å and 2 Cr at 2.85 Å [CuSe₄ tetrahedron, angles 102 to 114°]", "Cr": "4 Se at 2.28 Å and 2 Cu at 2.85 Å [CrSe₄ tetrahedron]", "Se": "1 Cr at 2.28 Å, 1 Cu at 2.39 Å (Cr–Se–Cu 75°) and 4 Rb at 3.45 to 3.62 Å"}, "shortest_distances_of_other_pairs_Å": {"Rb–Cu": 4.0, "Rb–Cr": 4.0}, "lowest_mixture_of_other_formulas": [{"formula": "RbCrSe2", "space_group": "R-3m", "share_of_atoms": 0.312, "formation_energy_eV_per_atom": -1.104, "structure_is_by_analogy": true}, {"formula": "RbCu2Se2", "space_group": "I4/mmm", "share_of_atoms": 0.312, "formation_energy_eV_per_atom": -0.65, "structure_is_by_analogy": true}, {"formula": "Rb2Se3", "space_group": "Cmc2_1", "share_of_atoms": 0.234, "formation_energy_eV_per_atom": -0.967, "structure_is_from": "the Materials Project"}, {"formula": "RbCr3Se5", "space_group": "C2/m", "share_of_atoms": 0.141, "formation_energy_eV_per_atom": -1.002, "structure_is_by_analogy": true}], "energy_above_that_mixture_meV_per_atom": 56}, "structure": {"origin_choice": 2, "cell": {"a": 5.692, "b": 13.341, "c": 23.86}, "sites": [["Rb", "16g", 0.125, 0.125, 0.4453], ["Cu", "8a", 0.125, 0.125, 0.125], ["Cr", "8b", 0.125, 0.125, 0.625], ["Se", "32h", 0.11, 0.2772, 0.9301]], "relaxed_in": "r²SCAN+rVV10", "before_relaxation": {"source": "a calculated one from the Alexandria database", "space_group": "Fddd", "origin_choice": 2, "cell": {"a": 5.739, "b": 13.921, "c": 24.46}, "sites": [["Rb", "16g", 0.125, 0.125, 0.4451], ["Cu", "8a", 0.125, 0.125, 0.125], ["Cr", "8b", 0.125, 0.125, 0.625], ["Se", "32h", 0.1072, 0.28, 0.929]]}}, "notes_on_the_results": {"notes": ["Through its 4 Se, Cu shares edges with 2 Cr. Through its 4 Se, Cr shares edges with 2 Cu. That count leaves out Rb.", "The relaxed crystal is itself among the listed phases, one from Alexandria.", "The magnetic order is undecided, since the lowest states are too close to rank with confidence."], "on_the_method": {"known_error": "On compounds with a large volume per atom in our tests, it missed measured formation enthalpies by 0.06 eV per atom and volumes by 1.7% on average. Its competing phases and elements may have used any of our builds. Put on one zero, their energies agreed within 0.13 meV per atom in nine of ten, but about one magnetic run in fifty ended in another state."}}, "run_times": {"relaxation_and_ground_state": ["The learned potential PET-OMat, first guess at the structure, which DFT may not use (16 atoms): 10 s on 4 vCPUs (Intel Xeon).", "r²SCAN+rVV10 single point (16 atoms, 20 k-points, spin-polarised): 92 s on 4 vCPUs (Intel Xeon).", "r²SCAN+rVV10 single point, 17 runs: from 13 s (16 atoms, 160 k-points, light settings) to 2.9 min (32 atoms, 80 k-points, spin-polarised, light settings) on 16 vCPUs, summing to 20 min.", "r²SCAN+rVV10 relaxation (16 atoms, 80 k-points, spin-polarised, 6 steps): 58 s on 16 vCPUs (Intel Xeon).", "r²SCAN+rVV10 single point with band energies, 3 runs (16 atoms, 240 k-points, spin-polarised): from 62 s (bands at 37 k-points) to 73 s (bands at 130 k-points) on 16 vCPUs (Intel Xeon), summing to 3.3 min.", "Together these used 6.7 vCPU-hours."]}}